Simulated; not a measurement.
{"material": "amorphous Ag₂₄As₂₄Se₅₂", "family": "selector and phase-change alloys", "design": {"base": "Se", "second": "As", "second_percent": 24, "third": "Ag", "third_percent": 24, "fourth": null, "fourth_percent": 0}, "nominal_atomic_percent": {"Ag": 24.0, "As": 24.0, "Se": 52.0}, "method": "One cell of this glass, which learned potentials quenched from the melt and DFT then relaxed. One cell's values scatter about the glass's. The melts were cooled under a load, which was chosen to bring six trial glasses near their measured densities. So fast a quench leaves more disorder than a real glass has, and the composition may really crystallise or unmix. VASP then calculated the cells in r²SCAN+rVV10 at one k-point, without spin. A cell counts as relaxed if no force is over 0.15 eV/Å. A learned potential proposes how the ions follow a strain or a field, and directions in which it slides are pinned. That can leave one cell's modulus a fifth too high. The moduli are Voigt's averages, an upper bound. Neighbours are counted within 0.4 Å of the sum of their covalent radii but not across four-membered rings, and their means are over the atoms. The mean bond length averages each kind of bond's median. The formation energy is from the elements' crystals and molecules, whose runs had their own cutoff and k-meshes, with no correction. The electrons' responses are plain r²SCAN's. The spectrum is of independent electrons on a finer mesh, with the empty bands raised by HSE06's shift. Tauc's line is fitted where α is 100,000 to 400,000 per cm. The index is at 1550 nm, from that spectrum alone. The index leaves out the defects' absorption, below the Tauc gap or under 0.25 eV in r²SCAN. A nearly gapless cell's index can be a fifth from the others'.", "check_against_measurements": {"summary": "Against measurements on chalcogenide films and glasses, this method's mean error, and its root-mean-square error in a change, were: density 3% low and 4% (32 cases, and 1 with no value); Young's modulus 14% low and 20% (32 cases); index 7% high and 11% (18 cases); dielectric constant κ 4% high and 24% (8 cases, and 2 with no value); Tauc gap 22% low and 29% (27 cases). Over amorphous materials of all sorts, they were 1% high and 2% for 50 bond lengths, and 1% high and 13% for 53 coordination numbers. Between like materials the Tauc gap did no better than predicting no change. There were too few cases to judge dielectric constant κ. No formation energy or thermal conductivity was compared.", "properties": {"density": {"bar": "met", "least_change_taken_as_resolved": "10%"}, "Young's modulus": {"bar": "missed, with an error in a change of 20%, against a bar of 13% and 44% for predicting no change", "least_change_taken_as_resolved": "22%"}, "refractive index": {"bar": "missed, with an error in a change of 11%, against a bar of 3.5% and 22% for predicting no change", "least_change_taken_as_resolved": "13%"}, "mean bond length": {"bar": "missed, with an error in a change of 2.7% among films, against a bar of 2% and 22% for predicting no change", "least_change_taken_as_resolved": "4%"}, "mean coordination number": {"bar": "missed, with an error in a change of 13% (15% among films), against a bar of 10% and 69% for predicting no change", "least_change_taken_as_resolved": "17%"}}, "failed": {"Tauc gap, between like materials": "an error in a change of 29%, against a bar of 9% and 24% for predicting no change"}}, "atoms_in_the_cell": {"Ag": 24, "As": 24, "Se": 52}, "density_g_per_cm3": 5.664, "youngs_modulus_gpa": 27.091, "mean_coordination": 3.6, "mean_bond_length_angstrom": 2.605, "formation_energy_ev_per_atom": -0.054, "bulk_modulus_gpa": 27.212, "shear_modulus_gpa": 10.154, "failures": [], "structure_from_the_learned_potential": {"cubic_cell_side_angstrom": 13.48, "positions_angstrom": {"Ag": [[8.839, 6.666, 11.225], [7.738, 12.641, 10.53], [12.431, 12.597, 8.805], [11.073, 2.707, 5.407], [4.084, 1.512, 10.122], [12.886, 4.843, 12.568], [7.353, 10.085, 9.069], [8.304, 0.948, 4.034], [10.325, 9.528, 5.558], [4.962, 8.076, 10.744], [5.183, 13.032, 12.709], [4.039, 13.123, 3.917], [8.673, 2.461, 9.275], [5.026, 11.328, 1.871], [11.091, 0.075, 3.764], [11.868, 0.66, 0.083], [4.093, 8.096, 4.644], [0.233, 12.279, 4.601], [11.519, 6.178, 10.293], [1.394, 7.342, 7.032], [10.516, 13.164, 11.13], [2.628, 9.872, 6.388], [2.214, 4.838, 11.03], [11.696, 10.473, 1.493]], "As": [[7.809, 3.382, 1.396], [3.743, 5.324, 7.617], [8.102, 12.828, 0.868], [2.293, 8.191, 13.396], [5.026, 6.049, 1.82], [10.368, 7.251, 0.684], [9.409, 13.114, 7.13], [2.6, 12.368, 7.302], [8.416, 6.733, 7.172], [7.495, 10.844, 5.378], [7.946, 9.381, 12.648], [6.722, 4.272, 9.256], [2.072, 10.152, 10.127], [1.709, 13.411, 0.36], [11.653, 6.533, 7.069], [0.428, 1.332, 10.306], [0.27, 3.867, 8.003], [4.284, 2.495, 0.94], [6.232, 0.086, 6.835], [1.467, 9.922, 2.462], [11.922, 8.744, 12.928], [8.107, 8.359, 2.761], [0.065, 3.542, 2.695], [8.318, 4.816, 3.403]], "Se": [[9.3, 8.799, 7.949], [10.725, 8.728, 10.89], [12.919, 4.834, 5.925], [11.296, 4.465, 2.843], [12.064, 3.068, 10.619], [2.153, 2.274, 11.689], [0.608, 0.056, 6.939], [6.38, 0.872, 9.068], [0.023, 12.48, 1.805], [3.686, 6.566, 12.427], [3.274, 10.523, 3.95], [5.816, 11.16, 7.152], [13.035, 9.716, 3.836], [0.005, 2.733, 0.484], [9.466, 10.235, 3.073], [6.067, 5.47, 3.96], [10.679, 1.516, 7.793], [2.747, 1.161, 2.264], [2.965, 5.977, 5.46], [13.189, 1.745, 4.211], [6.704, 8.627, 4.805], [8.535, 3.236, 5.184], [9.778, 11.72, 9.066], [3.074, 12.481, 9.662], [5.793, 4.181, 7.02], [9.995, 5.136, 8.261], [10.149, 6.907, 5.227], [9.806, 0.812, 1.684], [13.178, 12.914, 11.537], [4.965, 3.881, 10.74], [13.457, 9.501, 6.785], [3.23, 4.433, 1.907], [0.567, 5.88, 9.252], [11.967, 6.663, 2.395], [6.93, 6.671, 9.537], [0.271, 7.312, 12.266], [3.332, 8.787, 8.72], [6.581, 5.074, 0.26], [6.631, 12.414, 3.778], [11.061, 12.007, 5.803], [10.189, 5.262, 12.939], [13.36, 10.036, 9.118], [9.537, 11.294, 13.045], [7.331, 0.829, 12.601], [3.923, 0.675, 6.345], [6.471, 9.178, 1.112], [10.079, 2.219, 11.565], [6.065, 2.117, 2.513], [3.264, 11.605, 13.395], [2.046, 7.504, 2.206], [6.21, 10.363, 11.364], [2.512, 3.239, 7.523]]}}, "structure_relaxed_by_dft": {"cubic_cell_side_angstrom": 13.554, "positions_angstrom": {"Ag": [[9.103, 6.843, 11.229], [7.863, 12.732, 10.508], [12.636, 12.393, 9.024], [11.042, 2.19, 4.996], [3.524, 1.693, 9.712], [12.765, 5.087, 12.301], [7.263, 10.165, 9.13], [7.952, 0.959, 4.528], [10.072, 9.495, 5.663], [5.102, 8.274, 10.733], [5.231, 13.215, 12.758], [4.128, 13.194, 3.86], [8.53, 2.076, 9.339], [5.066, 11.29, 1.805], [10.446, 12.995, 3.777], [11.879, 0.903, 0.066], [3.929, 8.072, 4.724], [13.482, 12.561, 4.399], [11.798, 6.654, 10.066], [1.395, 7.355, 6.487], [10.589, 13.171, 11.334], [2.652, 9.968, 6.421], [2.207, 5.104, 11.093], [11.905, 10.672, 1.498]], "As": [[8.026, 3.366, 1.301], [3.749, 5.245, 7.676], [8.092, 13.071, 0.895], [2.337, 8.378, 13.424], [5.225, 6.071, 1.775], [10.451, 7.264, 0.822], [9.434, 13.015, 7.266], [2.476, 12.456, 7.314], [8.296, 6.68, 7.479], [7.419, 10.831, 5.398], [8.12, 9.501, 12.829], [6.609, 4.094, 9.549], [2.212, 10.163, 10.156], [1.815, 13.49, 0.332], [11.612, 6.632, 7.121], [0.534, 1.485, 10.488], [0.209, 4.009, 8.059], [4.464, 2.478, 0.829], [6.209, 0.045, 6.965], [1.584, 10.059, 2.485], [12.011, 8.833, 13.155], [8.119, 8.263, 2.877], [0.425, 3.499, 2.837], [8.529, 4.765, 3.316]], "Se": [[9.266, 8.816, 8.066], [10.833, 8.928, 11.086], [12.906, 4.947, 5.975], [11.706, 4.33, 2.779], [12.082, 3.103, 10.509], [1.745, 2.732, 12.31], [0.438, 0.066, 7.12], [6.163, 0.759, 9.206], [13.45, 12.849, 1.673], [3.758, 6.775, 12.458], [3.391, 10.593, 3.988], [5.784, 11.169, 7.186], [13.243, 9.909, 3.894], [13.46, 3.088, 0.342], [9.669, 10.089, 3.166], [6.285, 5.423, 3.89], [10.537, 1.474, 7.689], [2.855, 1.192, 2.194], [3.112, 5.773, 5.425], [13.489, 1.808, 4.389], [6.613, 8.614, 4.848], [8.738, 3.273, 5.194], [9.957, 11.701, 9.248], [3.157, 12.503, 9.643], [5.842, 4.095, 7.253], [10.041, 5.208, 8.459], [10.065, 6.977, 5.298], [9.906, 0.849, 1.792], [13.303, 13.138, 11.572], [4.681, 3.751, 10.886], [0.036, 9.476, 6.838], [3.451, 4.438, 1.792], [0.717, 6.064, 9.165], [12.177, 6.625, 2.404], [6.987, 6.557, 9.787], [0.281, 7.471, 12.356], [3.452, 8.845, 8.692], [6.801, 5.15, 0.233], [6.71, 12.394, 3.738], [11.102, 11.855, 5.919], [10.236, 5.35, 13.037], [13.534, 9.85, 9.209], [9.629, 11.461, 13.333], [7.435, 0.839, 12.555], [3.92, 0.623, 6.311], [6.605, 9.198, 1.196], [10.195, 2.21, 11.562], [6.285, 2.032, 2.365], [3.366, 11.712, 13.432], [2.15, 7.7, 2.201], [6.367, 10.485, 11.536], [2.421, 3.188, 7.556]]}}, "run_times": ["melt and quench on the learned potential PET-MAD-S 1.6 (with VASP's single points, to correct its pressure), 6 runs (100 atoms): 2,736 to 6,754 s each on 4 vCPUs (AMD EPYC, Intel Xeon).", "r²SCAN+rVV10 relaxation in VASP, 6 runs (100 atoms): 852 to 2,323 s each on 16 vCPUs (AMD EPYC).", "a step, with no result, 4 runs: 130 to 178 s each on 16 vCPUs (AMD EPYC).", "r²SCAN+rVV10 elastic constants in VASP, 6 runs (100 atoms): 1,425 to 4,465 s each on 16 vCPUs (AMD EPYC).", "HSE06 levels in VASP, 4 runs (100 atoms): 399 to 443 s each on 16 vCPUs (AMD EPYC).", "r²SCAN optical spectrum in VASP, 4 runs (100 atoms): 814 to 999 s each on 16 vCPUs (AMD EPYC)."]}